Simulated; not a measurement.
{"formula": "LiCoF4", "space_group": "P2_1/c", "property": "electronic permittivity and Born charges", "method": {"name": "HSE06 perturbation theory, with the ions held, on the structure from r²SCAN+U (U = 2.3 eV on Co), in its magnetic order", "program": "dft", "known_error": "In our tests of HSE06 on 15 magnetic insulators, beside four in which it gave no value or didn't finish, the electronic permittivity was typically 6% from the measured one, and no crystal's mean error was much over 10%, except in two compounds of Eu, whose values were 20 and 51% too high."}, "notes": ["The indices and the reflectance, at normal incidence, hold well below the gap and above the vibrations, and the polarisability is by Clausius and Mossotti's relation. A single permittivity is a mean over directions, and the single index and the reflectance follow from the mean electronic permittivity. The principal indices are listed lowest first, and the birefringence is their spread.", "Tensors have x along a and y in the plane of a and b, and a Born tensor is that of the atom at its site's listed position, with a row for each direction of the field. An element's sites are numbered in the structure's order.", "The structure's stability wasn't tested in HSE06.", "The remaining notes are on the crystal's structure and ground state.", "In our tests on five chlorides and bromides, the gap in r²SCAN with a U was up to 1.5 eV too narrow. We have tested no fluoride, whose gap may be several eV too narrow.", "r²SCAN+U can choose the wrong magnetic order, or give one to a crystal that really has none."], "values": {"electronic_permittivity": 2.5, "refractive_index": 1.58, "principal_refractive_indices": [1.572, 1.572, 1.6], "birefringence": 0.028, "reflectance_below_the_gap": 0.051, "electronic_polarisability_Å3_per_formula_unit": 5.09, "electronic_permittivity_tensor": [[2.52, 0, 0.04], [0, 2.47, 0], [0.04, 0, 2.51]], "born_charges_e": [{"site": "Li", "mean": 1.18, "tensor": [[1.31, 0.26, 0.2], [0.1, 1.09, -0.22], [0.17, 0.08, 1.15]]}, {"site": "Co", "mean": 3.28, "tensor": [[3.16, -0.23, -0.07], [-0.02, 3.3, 0.06], [-0.07, -0.32, 3.37]]}, {"site": "F1", "mean": -1.09, "tensor": [[-1.35, 0.41, -0.29], [0.42, -0.98, 0.07], [-0.26, 0.09, -0.93]]}, {"site": "F2", "mean": -1.14, "tensor": [[-0.88, -0.35, 0.22], [-0.36, -1.22, 0.55], [0.21, 0.58, -1.32]]}]}, "structure": {"cell": {"a": 5.431, "b": 4.653, "c": 5.567, "beta": 114.67}, "sites": [["Li", "2a", 0, 0, 0], ["Co", "2d", 0.5, 0, 0.5], ["F", "4e", 0.1739, 0.1853, 0.3678], ["F", "4e", 0.3541, 0.7078, 0.6607]], "relaxed_in": "r²SCAN+U (U = 2.3 eV on Co)", "starting_structure": "a measured one from the Crystallography Open Database"}, "ground_state": {"method": "r²SCAN+U", "program": "dft", "energy_above_hull_meV_per_atom": 0, "magnetic_order": "antiferromagnetic"}, "run_times": {"this_property": ["HSE06 single point (24 atoms, 18 k-points, spin-polarised): 3.4 min on 16 vCPUs (AMD EPYC).", "HSE06 DFPT permittivity and Born charges with their ground state (24 atoms, 18 k-points, further k-points of its own for the field's response, spin-polarised): 3.4 min on 32 vCPUs (AMD EPYC).", "Together these used 2.7 vCPU-hours."]}}